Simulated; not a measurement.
{"formula": "KNaPo", "space_group": "Pnma", "property": "Bader charges", "method": {"name": "r²SCAN+rVV10, with Bader's analysis of the density", "program": "our DFT code", "known_error": "In our tests on over 100 crystals, our DFT code's and VASP's mean charges of an element differed by 0.01 e in the median, and by about 0.3 e at most, in perchlorates, where our DFT code's match a calculation with all the electrons."}, "notes": ["A Bader charge is not an oxidation state: in a salt it's usually smaller, and in an alloy it also counts how the atoms share the space.", "Our own script averages the atoms' charges, and gives any maximum of the density on a bond between two like atoms of a non-metal or metalloid to those atoms.", "The values leave out spin–orbit coupling.", "The remaining notes are on the crystal's structure and ground state.", "Nearly all the compounds of Po from which the hull is built are copies of like elements' compounds, so a missing competing phase is likelier than usual.", "Without spin–orbit coupling, the gap in r²SCAN+rVV10 of a compound of Pb, Bi or Po can be far wider than the real one, as it is in PbTe and Bi₂Te₃.", "With spin–orbit coupling a gap in r²SCAN+rVV10 is usually too narrow, so it needn't be nearer the real one than the gap without."], "structure": {"cell": {"a": 8.675, "b": 5.227, "c": 9.408}, "sites": [["K", "4c", 0.0115, 0.25, 0.1895], ["Na", "4c", 0.1475, 0.25, 0.5742], ["Po", "4c", 0.2759, 0.25, 0.8949]], "relaxed_in": "r²SCAN+rVV10", "starting_structure": "a guess, made by putting other elements into another crystal's structure, with its cell estimated from like compounds, by learned potentials and a fit to DFT's volumes"}, "values": {"mean_charges_e": {"K": 0.77, "Na": 0.8, "Po": -1.57}, "mean_basin_volumes_Å3": {"K": 24.5, "Na": 11.3, "Po": 70.9}}, "ground_state": {"method": "r²SCAN+rVV10", "program": "our DFT code", "energy_above_hull_meV_per_atom": 0, "magnetic_order": "none"}, "run_times": {"this_property": ["Our DFT code, r²SCAN+rVV10 single point with Bader charges (12 atoms, 90 k-points): 64 s on 4 vCPUs (Intel Xeon)."]}}